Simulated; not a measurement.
{"formula": "Sr2TmTaO6", "space_group": "P2_1/c", "property": "large polarons", "method": {"name": "r²SCAN, by Fröhlich's model and Feynman's solution of it, from the band masses, the Born charges and the vibrations at Γ", "program": "our DFT code", "known_error": "In our tests on six simple semiconductors and halides, the electrons' coupling lay within 20% of the value that follows from measurements in five (listed by Devreese, arXiv:cond-mat/0004497) and was half of it in CuCl (whose measured phonon we took from memory), and holes, edges of d or f bands and compounds of Pb, Bi or Po weren't tested; none of those tests used our PAW files with 4f in the core."}, "notes": ["Spin–orbit coupling is left out. Where an edge is made of the levels of Ta, other than s levels, it can change that carrier's mass severalfold, and the other values change with the mass.", "With 4f held in the core, the band edges are those of the other electrons, and the real crystal may have a 4f level between them.", "Masses are in electron masses, at the polar phonons' energy from each band edge, and α is the Fröhlich coupling. The model leaves out short-range forces, which can trap a carrier whatever its α.", "Here k is in the reciprocal vectors of the cell that is given.", "The remaining notes are on the crystal's structure and ground state.", "Tm is calculated as trivalent, with its 4f electrons held in the core, so their moment and levels are left out. Its PAW file is pslibrary's, regenerated with an added f projector that was set by agreement with VASP.", "Tm's empty 4f level may really lie below the conduction band, and narrow the gap.", "The gap in r²SCAN is usually too narrow, unless a real 4f level lies inside it.", "The ground state's values with spin–orbit coupling are our DFT code's without it, plus the changes that VASP finds in r²SCAN, since our DFT code can't add it with our PAW files that hold 4f electrons in the core."], "caution": "The crystal's structure or ground state is in some doubt; see the notes after the results.", "values": {"electron_frohlich_coupling": 2.77, "electron_polaron_binding_meV": 199, "electron_polaron_mass_m_e": 1.7, "hole_frohlich_coupling": null, "hole_polaron_binding_meV": null, "hole_polaron_mass_m_e": null, "mean_longitudinal_polar_phonon_meV": 69}, "structure": {"cell": {"a": 5.78, "b": 5.832, "c": 10.015, "beta": 125.1}, "sites": [["Sr", "4e", 0.2569, 0.0323, 0.7498], ["Tm", "2a", 0, 0, 0], ["Ta", "2d", 0.5, 0, 0.5], ["O", "4e", 0.188, 0.0195, 0.263], ["O", "4e", 0.2655, 0.7021, 0.0384], ["O", "4e", 0.3409, 0.2262, 0.0409]], "relaxed_in": "r²SCAN", "starting_structure": "a measured one from the Crystallography Open Database"}, "ground_state": {"method": "r²SCAN", "program": "our DFT code", "energy_above_hull_meV_per_atom": 0, "magnetic_order_without_4f_moments": "none"}, "notes_on_the_results": {"notes": ["ε∞ is 4.04 and ε₀ is 26.2, and 1/ε∞ − 1/ε₀, as a mean over directions, is 0.210. The longitudinal polar modes that screen most lie between 49 and 88 meV.", "Electrons, at Γ: the conductivity mass is 0.93, and α uses ⟨√m⟩² = 0.85. Summed over the polar modes, α is 2.77, and with a mean phonon of 69 meV the length √(ħ/2mω) is 8.0 Å. The polaron is bound by 199 meV, and its mass is 1.7.", "Holes, at a point near k = (0.16, 0, −0.08): the conductivity mass is 6.0, and α uses ⟨√m⟩² = 8.9. Summed over the polar modes, α is 8.92, and with a mean phonon of 69 meV the length √(ħ/2mω) is 2.5 Å. The polaron is bound by 784 meV, and its mass is 380. By direction and band, the masses run from about 2.9 to 18 or more, so one mass stands for them only roughly. The polaron's binding and mass are unsure, since so strongly coupled a carrier may well trap itself and hop, which a large polaron's model doesn't describe. The conductivity mass and the polaron's mass are unsure, since they depend on how the band is interpolated and averaged between the calculated directions. None of these numbers for the holes counts as a value, since in r²SCAN another valley at a point near k = (0.46, 0.4, −0.32), or a flat stretch of the band, lies within 0.05 eV of their edge, and the model leaves that out.", "Each band within 0.12 eV of an edge is calculated out to 0.4 Å⁻¹ from it, and interpolated smoothly between the calculated directions. The conductivity mass is from the carriers' mean squared speed in those bands, by Boltzmann's weights. Their kT is set to two fifths of the phonons' energy, so that a parabolic band's current would be carried at that energy.", "For the coupling and the range of masses, a band is taken as a parabola in each direction, which understates α and the polaron's mass where it flattens further out. Where it doesn't reach the phonons' energy, the parabola is fitted where it comes nearest to that, and is rough. In the coupling, a split-off band counts by its Boltzmann factor at 300 K, or is left out if it's over 0.04 eV away and flat in some direction. A polaron's mass is the conductivity mass times the factor that Feynman's whole solution gives for the ellipsoid that best fits its band.", "The remaining notes are on the crystal's structure and ground state.", "Learned potentials relaxed some other structures of this formula and put them higher, and DFT didn't calculate them, so one may still be lower."]}, "run_times": {"this_property": ["Our DFT code, r²SCAN DFPT Γ-point phonons, permittivity and Born charges with their ground state (20 atoms, 36 k-points, 144-point k-mesh for the field's response in a reduced basis): 8.0 min on 16 vCPUs (AMD EPYC).", "Our DFT code, r²SCAN single point with band energies, 2 runs (20 atoms, 36 k-points): 15 s (bands at 105 k-points) and 17 s (bands at 196 k-points) on 16 vCPUs (AMD EPYC).", "Our DFT code, r²SCAN single point with band energies, 3 runs (20 atoms, 36 k-points): from 15 s (bands at 5 k-points) to 18 s (bands at 15 k-points) on 4 vCPUs (AMD EPYC), summing to 48 s.", "Together these used 2.3 vCPU-hours."]}}